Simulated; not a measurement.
{"formula": "Sr6Sb3P", "space_group": "P2_1/c", "property": "Bader charges", "method": {"name": "r²SCAN+rVV10, with Bader's analysis of the density", "program": "our DFT code", "known_error": "In our tests on over 100 crystals, our DFT code's and VASP's mean charges of an element differed by 0.01 e in the median, and by about 0.3 e at most, in perchlorates, where our DFT code's match a calculation with all the electrons."}, "notes": ["A Bader charge is not an oxidation state: in a salt it's usually smaller, and in an alloy it also counts how the atoms share the space.", "Our own script averages the atoms' charges, and gives any maximum of the density on a bond between two like atoms of a non-metal or metalloid to those atoms.", "The values leave out spin–orbit coupling.", "The remaining notes are on the crystal's structure and ground state.", "The gap in r²SCAN+rVV10 is typically 20 to 30% too narrow, by our tests."], "values": {"mean_charges_e": {"Sr": 1.4, "Sb": -2.08, "P": -2.13}, "mean_basin_volumes_Å3": {"Sr": 23.7, "Sb": 65.7, "P": 46.8}}, "structure": {"cell": {"a": 7.975, "b": 8.538, "c": 13.829, "beta": 124.91}, "sites": [["Sr", "4e", 0.1312, 0.1809, 0.4355], ["Sr", "4e", 0.251, 0.6999, 0.4278], ["Sr", "4e", 0.3995, 0.0687, 0.2595], ["Sb", "2a", 0, 0, 0], ["Sb", "4e", 0.2227, 0.0772, 0.7478], ["P", "2d", 0.5, 0, 0.5]], "relaxed_in": "r²SCAN+rVV10", "starting_structure": "a calculated one from the Alexandria database"}, "ground_state": {"method": "r²SCAN+rVV10", "program": "our DFT code", "energy_above_hull_meV_per_atom": 54, "magnetic_order": "none"}, "run_times": {"this_property": ["Our DFT code, r²SCAN+rVV10 single point with Bader charges (20 atoms, 60 k-points): 29 s on 16 vCPUs (AMD EPYC)."]}}